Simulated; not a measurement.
{"formula": "La4Mn3TiO12", "space_group": "P-1", "property": "band gap and magnetic moments under pressure", "method": {"name": "r²SCAN+U (U = 1.7 eV on Mn and 1.4 eV on Ti), from cells of slightly less and more volume with the shape and atoms relaxed, at 0 K", "program": "dft", "known_error": "In our tests of r²SCAN on nine mostly stiff crystals without moments, the gap's dE/d ln V was on average 1.0 eV from the measured one and its dE/dP 7 meV per GPa, though a soft crystal's error per GPa can be many times that, and those tests say nothing of a magnet's slopes."}, "notes": ["The remaining notes are on the crystal's structure and ground state.", "In our tests on oxides, the gap in r²SCAN with a U missed measured ones by 0.5 eV on average, and was about as often too wide as too narrow.", "r²SCAN+U can choose the wrong magnetic order, or give one to a crystal that really has none."], "caution": "Some of these results are doubtful; see the notes after them.", "values": {"gap_slope_with_pressure_meV_per_GPa": null, "gap_slope_with_log_volume_eV": null, "least_direct_gap_slope_with_log_volume_eV": null, "log_moment_slope_with_log_volume": 0.09, "hydrostatic_bulk_modulus_GPa": 147}, "structure": {"cell": {"a": 5.575, "b": 5.716, "c": 7.865, "alpha": 90.49, "beta": 90.17, "gamma": 89.68}, "sites": [["La", "2i", 0.0112, 0.5487, 0.7527], ["La", "2i", 0.4938, 0.0428, 0.7544], ["Mn", "1a", 0, 0, 0], ["Mn", "1b", 0, 0, 0.5], ["Mn", "1e", 0.5, 0.5, 0], ["Ti", "1h", 0.5, 0.5, 0.5], ["O", "2i", 0.0794, 0.0195, 0.2402], ["O", "2i", 0.2182, 0.3068, 0.5425], ["O", "2i", 0.2275, 0.3059, 0.9574], ["O", "2i", 0.282, 0.7997, 0.9577], ["O", "2i", 0.3074, 0.7824, 0.546], ["O", "2i", 0.4154, 0.5214, 0.2555]], "relaxed_in": "r²SCAN+U (U = 1.7 eV on Mn and 1.4 eV on Ti)", "starting_structure": "a guess, made by putting other elements into another crystal's structure, and relaxing or resizing it with learned potentials"}, "ground_state": {"method": "r²SCAN+U", "program": "dft", "energy_above_hull_meV_per_atom": 0, "band_gap_eV": 0.45, "magnetic_order": "ferromagnetic"}, "notes_on_the_results": {"notes": ["With 2% less and more volume (steps of 0.02 in ln V), and the shape and atoms relaxed, in the same magnetic order, the pressure changes by +3.10 and −2.79 GPa, which is a bulk modulus of 147 GPa. Each 1% of volume changes a by 0.23%, b by 0.61% and c by 0.16%, and the angles too.", "The r²SCAN+U gap changes by −106 meV when squeezed and by +118 meV when stretched. Those make no single slope. The squeezed side alone gives a dE/d ln V of 5.31 eV and the stretched side 5.92, and neither counts as a result.", "The least direct gap changes by −119 meV when squeezed and by +137 meV when stretched. Those make no single slope. The squeezed side alone gives a dE/d ln V of 5.95 eV and the stretched side 6.86, and neither counts as a result.", "The integral of the spin density's size, which is 0.67 μB per atom, changes by −0.16% when squeezed and by +0.18% when stretched, so d ln m/d ln V is 0.09. The net moment doesn't change."]}, "run_times": {"this_property": ["r²SCAN+U relaxation in a fixed cell, 9 runs (20 atoms, 150 k-points, spin-polarised): from 60 s (4 steps) to 1.9 min (6 steps) on 16 vCPUs (AMD EPYC), summing to 13 min.", "r²SCAN+U single point with band energies, 3 runs (20 atoms, 150 k-points, spin-polarised): from 33 s to 40 s (both of those: bands at 86 k-points) on 16 vCPUs (AMD EPYC), summing to 1.8 min.", "Together these used 4.0 vCPU-hours."]}}